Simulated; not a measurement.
{"formula": "Ni5CuGa2", "space_group": "Pbam", "property": "relaxed structure and formation energy", "method": {"name": "r²SCAN", "program": "dft", "known_error": "On magnetic metals in our tests, it missed measured formation enthalpies by 0.08 eV per atom and volumes by 2% on average. Its competing phases and elements may have used any of our builds. Put on one zero, their energies agreed within 0.13 meV per atom in nine of ten, but about one magnetic run in fifty ended in another state."}, "notes": ["A learned potential took the relaxation's first steps, and DFT finished it. No distortion of lower symmetry was looked for, except any that an order of spins or orbitals brings, so the crystal may be unstable against one.", "The hull is built from a list of measured and predicted phases of these elements, in the same method. Most of those were relaxed by a learned potential and then loosely by DFT, which in a few left the potential's cell as it was.", "In our tests the cohesive energies of 22 transition metals missed by 0.4 eV per atom on average, and a compound carries its elements' errors in proportion.", "The states at the Fermi level are averaged over about 0.1 eV.", "A label such as Ni1 counts that element's sites, in the structure's order.", "The formation energy is relative to ferromagnetic fcc Ni, fcc Cu and α-Ga.", "Our list of phases has no other structure of this formula, so none was compared."], "caution": "Some of these results are doubtful; see the notes after them.", "structure": {"cell": {"a": 4.99, "b": 9.978, "c": 3.598}, "sites": [["Ni", "2a", 0, 0, 0], ["Ni", "4g", 0.0155, 0.2501, 0], ["Ni", "4h", 0.2392, 0.6236, 0.5], ["Cu", "2c", 0, 0.5, 0], ["Ga", "4h", 0.2345, 0.8714, 0.5]], "relaxed_in": "r²SCAN", "before_relaxation": {"source": "a calculated one from the Alexandria database", "space_group": "Pbam", "cell": {"a": 5.051, "b": 10.091, "c": 3.65}, "sites": [["Ni", "2a", 0, 0, 0], ["Ni", "4g", 0.02, 0.2504, 0], ["Ni", "4h", 0.2368, 0.6231, 0.5], ["Cu", "2c", 0, 0.5, 0], ["Ga", "4h", 0.2318, 0.8709, 0.5]]}}, "values": {"formation_energy_eV_per_atom": -0.256, "energy_above_hull_meV_per_atom": 13, "cohesive_energy_eV_per_atom": 4.36, "band_gap_eV": 0.0, "states_at_fermi_level_per_eV_per_atom": 0.65, "unenhanced_sommerfeld_coefficient_mJ_per_K2_per_mol_of_atoms": 1.53, "density_g_per_cm3": 9.2, "volume_Å3_per_atom": 11.2, "magnetic_order": "ferromagnetic", "kind_of_order_is_decided_in_this_method": true, "net_moment_μB_per_formula_unit": 0.83, "dimensions_of_bonding": 3, "is_polar": false, "nearest_neighbours_Å": {"Ni–Ga": 2.47, "Ni–Cu": 2.49, "Ni–Ni": 2.5}, "neighbours": {"Ni1": "2 Cu at 2.50 Å, 6 Ni (2 at 2.50 and 4 at 2.54 Å) and 4 Ga at 2.50 Å [cuboctahedron]", "Ni2": "7 Ni (3 at 2.50, 2 at 2.52 and 2 at 2.54 Å), 1 Cu at 2.50 Å and 4 Ga at 2.50 Å [cuboctahedron]", "Ni3": "4 Ga (2 at 2.47 and 2 at 2.52 Å), 2 Cu at 2.49 Å and 6 Ni (2 at 2.52 and 4 at 2.54 Å) [cuboctahedron]", "Cu": "8 Ni (4 at 2.49 and 4 at 2.50 Å) and 4 Ga at 2.58 Å [cuboctahedron]", "Ga": "10 Ni (2 at 2.47, 6 at 2.50 and 2 at 2.52 Å) and 2 Cu at 2.58 Å [cuboctahedron]"}, "shortest_distances_of_other_pairs_Å": {"Ga–Ga": 3.47, "Cu–Cu": 3.6}, "lowest_mixture_of_other_formulas": [{"formula": "Ni3Ga", "space_group": "Pm-3m", "share_of_atoms": 0.5, "formation_energy_eV_per_atom": -0.278, "structure_is_from": "the Materials Project"}, {"formula": "Ni2CuGa", "space_group": "I4/mmm", "share_of_atoms": 0.5, "formation_energy_eV_per_atom": -0.26, "structure_is_from": "our own calculations"}], "energy_above_that_mixture_meV_per_atom": 13}, "notes_on_the_results": {"notes": ["The relaxed crystal is itself among the listed phases, one from Alexandria.", "DFT often gives a metal weak moments that the real one lacks, so this one's may not be real."]}, "run_times": {"relaxation_and_ground_state": ["The learned potential PET-OMat, first guess at the structure, which DFT may not use (16 atoms): 12 s on 4 vCPUs (AMD EPYC).", "r²SCAN single point, 2 runs (16 atoms): 22 s (180 k-points, light settings) and 35 s (60 k-points, spin-polarised) on 4 vCPUs (Intel Xeon).", "r²SCAN single point, 9 runs (16 atoms): from 8 s to 43 s (both of those: 180 k-points, spin-polarised, light settings) on 16 vCPUs, summing to 2.9 min.", "r²SCAN relaxation, 2 runs (16 atoms, 5 steps): 33 s (216 k-points, spin-polarised) and 38 s (512 k-points) on 16 vCPUs (Intel Xeon).", "r²SCAN single point with band energies (16 atoms, 512 k-points, bands at 240 k-points, spin-polarised): 32 s on 16 vCPUs (AMD EPYC).", "Together these used 78 vCPU-minutes."]}}